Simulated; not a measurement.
{"formula": "KZnPuSe3", "space_group": "Cmcm", "property": "magnetic ground state among collinear orders", "method": {"name": "r²SCAN+rVV10", "program": "dft", "known_error": "On compounds of Ce, Yb and the actinides in our tests, it told rightly whether a magnet has a net moment or is an antiferromagnet in 29 of 41, and gave moments to 30 of 43 that have no magnetic order."}, "notes": ["The moments are spins alone, and a site's is that within a sphere whose radius is about 0.4 of its atom's shortest bond.", "A label such as Se2 counts that element's sites, in the structure's order.", "The values with spin–orbit coupling rest on a further run, with no atom moved and the spins started along c. All the others leave it out. A small change in an actinide's spin doesn't show that the coupling matters little.", "A partly filled 5f shell has several states in r²SCAN, and a calculation can end in one that is up to 0.1 eV per atom above the lowest, with another gap and another ranking of the magnetic orders.", "The moments on plutonium are the spins alone, without the orbital moment, which opposes the spin and is usually as large or larger. The real moments on plutonium, and their order, may be quite different, or they may vanish. With five 5f electrons plutonium's real moment is about 1 μB at most, and with six it is zero, so a larger spin here doesn't mean a larger real moment.", "r²SCAN puts the filled 5f levels of plutonium too high and the empty ones too low, so the real gap may be much wider than r²SCAN's."], "caution": "Some of these results are doubtful; see the notes after them.", "structure": {"cell": {"a": 4.173, "b": 14.28, "c": 11.182}, "sites": [["K", "4c", 0, 0.2541, 0.25], ["Zn", "4c", 0, 0.5387, 0.25], ["Pu", "4a", 0, 0, 0], ["Se", "4c", 0, 0.9343, 0.25], ["Se", "8f", 0, 0.3684, 0.569]], "relaxed_in": "r²SCAN+rVV10", "starting_structure": "a calculated one from the Alexandria database"}, "values": {"magnetic_order": "ferromagnetic", "kind_of_order_is_decided_in_this_method": false, "net_moment_μB_per_formula_unit": 5.0, "magnetisation_T": 0.35, "site_moments_μB": {"Pu": 4.83, "Se2": -0.05}, "with_spin_orbit": {"sizes_of_spin_moments_μB": {"Pu": 4.66}, "net_spin_moment_μB_per_formula_unit": 4.86}, "without_it_on_the_same_k_points": {"sizes_of_spin_moments_μB": {"Pu": 4.83}, "net_spin_moment_μB_per_formula_unit": 5.0}}, "ground_state": {"method": "r²SCAN+rVV10", "program": "dft", "energy_above_hull_meV_per_atom": 18}, "notes_on_the_results": {"notes": ["By their coarse meshes of k-points, the list's energies can be several meV off.", "The magnetic order is undecided, since the lowest states are too close to rank with confidence. One of them has opposed spins and no net moment, and the values are for another. The pairs that Se bridges at over 140° are Pu–Se–Pu at 5.59 Å (143°).", "This is the lowest state found from ten collinear starts. The list's distances and energies, per Pu, are from rougher runs with fewer k-points, on the structure relaxed from parallel spins. With the full k-points, and relaxed only where that promised a gain, the best other state lies 0.2 meV per Pu higher. In the rougher runs, an opposed order at +1.6 meV per Pu has a gap in r²SCAN+rVV10 that is 0.21 eV wider than parallel spins'. The list leaves out further states, from +5.6 up."]}}